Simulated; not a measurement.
{"formula": "SbSeBr", "space_group": "Pnma", "property": "relaxed structure and formation energy", "method": {"name": "r²SCAN+rVV10", "program": "our DFT code", "known_error": "On crystals of molecules or chains in our tests, it missed measured formation enthalpies by 0.07 eV per atom and volumes by 3% on average. Its competing phases and elements may have used any of our builds. Put on one zero, their energies agreed within 0.13 meV per atom in nine of ten, but about one magnetic run in fifty ended in another state."}, "notes": ["The values with spin–orbit coupling rest on a further run, with no atom moved. All the others leave it out. In our tests on six compounds, our DFT code and VASP differed by 0.01 eV per atom on average in the coupling's effect on the formation energy.", "The hull is built from a list of measured and predicted phases of these elements, in the same method. Most of those were relaxed by a learned potential and then loosely by DFT, which in a few left the potential's cell as it was.", "The formation energy is relative to rhombohedral Sb, trigonal Se and solid Br₂.", "The gap in r²SCAN+rVV10 is typically 20 to 30% too narrow, by our tests."], "structure": {"cell": {"a": 9.239, "b": 4.05, "c": 9.404}, "sites": [["Sb", "4c", 0.1615, 0.25, 0.0836], ["Se", "4c", 0.0293, 0.25, 0.8351], ["Br", "4c", 0.1591, 0.25, 0.439]], "relaxed_in": "r²SCAN+rVV10", "before_relaxation": {"source": "a calculated one from the Open Quantum Materials Database", "space_group": "Pnma", "cell": {"a": 10.385, "b": 4.071, "c": 9.234}, "sites": [["Sb", "4c", 0.1457, 0.25, 0.08], ["Se", "4c", 0.0208, 0.25, 0.8276], ["Br", "4c", 0.1871, 0.25, 0.4365]]}}, "values": {"formation_energy_eV_per_atom": -0.483, "energy_above_hull_meV_per_atom": 10, "cohesive_energy_eV_per_atom": 2.81, "band_gap_eV": 1.6, "gap_is_direct": false, "least_direct_gap_eV": 1.68, "density_g_per_cm3": 5.3, "volume_Å3_per_atom": 29.32, "magnetic_order": "none", "formation_energy_with_spin_orbit_eV_per_atom": -0.473, "band_gap_with_spin_orbit_eV": 1.51, "least_direct_gap_with_spin_orbit_eV": 1.57, "dimensions_of_bonding": 1, "is_polar": false, "nearest_neighbours_Å": {"Sb–Se": 2.64, "Sb–Br": 2.95}, "neighbours": {"Sb": "3 Se (1 at 2.64 and 2 at 2.79 Å) and 3 Br (2 at 2.95 and 1 at 3.34 Å)", "Se": "3 Sb (1 at 2.64 and 2 at 2.79 Å)", "Br": "3 Sb (2 at 2.95 and 1 at 3.34 Å, the nearest two 87° apart)"}, "shortest_distances_of_other_pairs_Å": {"Sb–Sb": 3.94}, "lowest_mixture_of_other_formulas": [{"formula": "Sb2Se3", "space_group": "Pnma", "share_of_atoms": 0.556, "formation_energy_eV_per_atom": -0.289, "structure_is_from": "the Materials Project"}, {"formula": "SbBr3", "space_group": "Pnma", "share_of_atoms": 0.444, "formation_energy_eV_per_atom": -0.663, "structure_is_from": "the Materials Project"}], "energy_above_that_mixture_meV_per_atom": -28}, "measured": ["Measured: band gap 1.84 eV (SbSI type).", "Measured: band gap 1.92 eV (single crystal, photoconductivity spectrum).", "Measured: density 5.57 g/cm³ (298 K, X-ray)."], "notes_on_the_results": {"notes": ["DFT reaches this structure both by itself and after a learned potential has taken the relaxation's first steps. No distortion of lower symmetry was looked for, except any that an order of spins or orbitals brings, so the crystal may be unstable against one.", "Through its 3 Se and 3 Br, Sb shares edges with 4 Sb, and corners with 4 Sb (Sb–Br–Sb 117°).", "The strongest bonds, judged by their lengths, form chains, and the shortest contact between those is Sb–Br at 3.34 Å.", "The crystal lies 10 meV per atom above another structure of this formula, one from the Materials Project in space group Pnma too but with its atoms arranged differently. That structure has a formation energy of −0.494 eV per atom and 28.9 Å³ per atom, and is listed with 12 atoms in its primitive cell. On its own mesh of k-points, that structure's gap is 1.5 eV in r²SCAN+rVV10.", "No moments survive from a start with parallel spins.", "The band gap is indirect, from a point near k = (0, 0, 0.25) to a point near k = (0.42, 0, 0.38). At their nearest, the two edges' k-points lie 0.30 Å⁻¹ apart. The least direct gap lies at a point near k = (0.25, 0, 0.25). Here k is in the reciprocal axes of the conventional cell."]}, "run_times": {"relaxation_and_ground_state": ["The learned potential PET-MAD, first guess at the structure, which DFT may not use (12 atoms): 18 s on 4 vCPUs (AMD EPYC).", "Our DFT code, r²SCAN+rVV10 single point, 3 runs (12 atoms, 24 k-points): from 14 s to 33 s (spin-polarised) on 4 vCPUs (Intel Xeon), summing to 69 s.", "Our DFT code, r²SCAN+rVV10 relaxation, 3 runs (12 atoms): from 25 s (24 k-points, 7 steps) to 34 s (24 k-points, 9 steps) on 4 vCPUs (Intel Xeon), summing to 87 s.", "Our DFT code, r²SCAN+rVV10 relaxation (12 atoms, 108 k-points, 2 steps): 11 s on 16 vCPUs (Intel Xeon).", "Our DFT code, r²SCAN+rVV10 single point with band energies (12 atoms, 24 k-points, bands at 54 k-points): 12 s on 16 vCPUs (Intel Xeon).", "Our DFT code, r²SCAN+rVV10 single point with band energies, 3 runs (12 atoms, 24 k-points): from 13 s (bands at 8 k-points) to 24 s (bands at 30 k-points) on 4 vCPUs (Intel Xeon), summing to 56 s.", "Our DFT code, r²SCAN+rVV10+SOC single point with band energies (12 atoms, 24 k-points, bands at 14 k-points): 30 s on 16 vCPUs (Intel Xeon).", "Together these used 29 vCPU-minutes."]}}